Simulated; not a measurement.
{"formula": "Ag6Te2Se", "space_group": "C2/m", "property": "relaxed structure and formation energy", "method": {"name": "r²SCAN", "program": "dft", "known_error": "On compounds other than oxides and halides in our tests, it missed measured formation enthalpies by 0.06 eV per atom and volumes by 1.6% on average. Its competing phases and elements may have used any of our builds. Put on one zero, their energies agreed within 0.13 meV per atom in nine of ten, but about one magnetic run in fifty ended in another state."}, "notes": ["The values with spin–orbit coupling rest on a further run, with no atom moved. All the others leave it out.", "The hull is built from a list of measured and predicted phases of these elements, in the same method. Most of those were relaxed by a learned potential and then loosely by DFT, which in a few left the potential's cell as it was.", "In our tests the cohesive energies of 22 transition metals missed by 0.4 eV per atom on average, and a compound carries its elements' errors in proportion.", "A label such as Ag1 counts that element's sites, in the structure's order.", "The formation energy is relative to fcc Ag, trigonal Te and trigonal Se.", "Our list of phases has no other structure of this formula, so none was compared.", "r²SCAN puts Cu's and Ag's filled d levels too high, so such a compound's gap is typically 0.6 to 1.1 eV too narrow, and can close."], "caution": "Some of these results are doubtful; see the notes after them.", "values": {"formation_energy_eV_per_atom": -0.08, "energy_above_hull_meV_per_atom": 32, "cohesive_energy_eV_per_atom": 2.78, "band_gap_eV": 0.0, "states_at_fermi_level_per_eV_per_atom": 0.008, "unenhanced_sommerfeld_coefficient_mJ_per_K2_per_mol_of_atoms": 0.019, "density_g_per_cm3": 7.68, "volume_Å3_per_atom": 23.57, "magnetic_order": "none", "formation_energy_with_spin_orbit_eV_per_atom": -0.075, "band_gap_with_spin_orbit_eV": 0.0, "states_at_fermi_level_with_spin_orbit_per_eV_per_atom": 0.004, "dimensions_of_bonding": 3, "is_polar": false, "nearest_neighbours_Å": {"Ag–Se": 2.78, "Ag–Te": 2.84}, "neighbours": {"Ag1": "2 Se at 2.84 Å, 2 Te at 2.91 Å and 4 Ag (2 at 2.95, 1 at 3.04 and 1 at 3.19 Å) [AgSe₂Te₂ tetrahedron, angles 99 to 115°]", "Ag2": "1 Se at 2.78 Å, 3 Te (1 at 2.84, 1 at 2.95 and 1 at 2.98 Å) and 4 Ag at 2.92 to 3.27 Å", "Te": "8 Ag at 2.84 to 2.98 Å [distorted TeAg₈ cube]", "Se": "8 Ag (4 at 2.78 and 4 at 2.84 Å) [distorted SeAg₈ cube]"}, "lowest_mixture_of_other_formulas": [{"formula": "Ag2Te", "space_group": "P2_1/c", "share_of_atoms": 0.667, "formation_energy_eV_per_atom": -0.103, "structure_is_from": "our own calculations"}, {"formula": "Ag2Se", "space_group": "P2_12_12_1", "share_of_atoms": 0.333, "formation_energy_eV_per_atom": -0.132, "structure_is_from": "the Materials Project"}], "energy_above_that_mixture_meV_per_atom": 32}, "structure": {"cell": {"a": 14.852, "b": 6.236, "c": 4.807, "beta": 107.61}, "sites": [["Ag", "4g", 0, 0.2439, 0], ["Ag", "8j", 0.1613, 0.2377, 0.7622], ["Te", "4i", 0.3314, 0, 0.7487], ["Se", "2c", 0, 0, 0.5]], "relaxed_in": "r²SCAN", "before_relaxation": {"source": "a calculated one from the Alexandria database", "space_group": "C2/m", "cell": {"a": 15.004, "b": 6.259, "c": 4.85, "beta": 107.99}, "sites": [["Ag", "4g", 0, 0.2456, 0], ["Ag", "8j", 0.1611, 0.2405, 0.7566], ["Te", "4i", 0.3307, 0, 0.7499], ["Se", "2c", 0, 0, 0.5]]}}, "notes_on_the_results": {"notes": ["A learned potential took the relaxation's first steps, and DFT finished it. Its relaxation looked for no distortion of lower symmetry, except any that an order of spins or orbitals brings. A separate calculation of its harmonic phonons, in the same method, gave an imaginary mode. That may mean that the crystal would distort at 0 K, but in a metal or a magnet it can also be only an error of that calculation. These values are for the structure as given.", "The states at the Fermi level are averaged over about 0.1 eV. The mesh of k-points doesn't resolve so few, so they and the Sommerfeld coefficient are only rough.", "Through its 2 Te and 2 Se, Ag1 shares edges with 6 Ag, and corners with 16 Ag (Ag–Se/Te–Ag 97 to 180°). Through its 3 Te and 1 Se, Ag2 shares edges with 6 Ag, and corners with 16 Ag (Ag–Se/Te–Ag 95 to 180°).", "The relaxed crystal is itself among the listed phases, one from Alexandria.", "No lower state came from starting with parallel spins.", "Any gap is under 0.05 eV, as the valence and conduction bands touch or nearly do.", "With spin–orbit coupling any gap is at most 0.02 eV."]}, "run_times": {"relaxation_and_ground_state": ["The learned potential PET-MAD, first guess at the structure, which DFT may not use (9 atoms): 11 s on 4 vCPUs (AMD EPYC).", "r²SCAN single point, 4 runs (9 atoms): from 8 s (144 k-points, light settings) to 26 s (144 k-points, spin-polarised, light settings) on 4 vCPUs (AMD EPYC), summing to 64 s.", "r²SCAN single point (9 atoms, 400 k-points): 12 s on 16 vCPUs (AMD EPYC).", "r²SCAN relaxation (9 atoms, 200 k-points, 5 steps): 16 s on 16 vCPUs (AMD EPYC).", "r²SCAN single point with band energies (9 atoms, 224 k-points, bands at 310 k-points): 20 s on 16 vCPUs (AMD EPYC).", "r²SCAN single point with band energies, 2 runs (9 atoms, 224 k-points): 27 s (bands at 5 k-points) and 28 s (bands at 22 k-points) on 4 vCPUs (AMD EPYC).", "r²SCAN single point with density of states (9 atoms, 100 k-points, 800-point k-mesh for the density of states): 15 s on 16 vCPUs (AMD EPYC).", "r²SCAN+SOC single point with density of states (9 atoms, 100 k-points, 800-point k-mesh for the density of states): 3.4 min on 16 vCPUs (AMD EPYC).", "r²SCAN+SOC single point with band energies, 2 runs (9 atoms, 100 k-points): 17 s (bands at 12 k-points) and 38 s (with a search for the band edges over many further k-points) on 16 vCPUs (AMD EPYC).", "Together these used 95 vCPU-minutes."]}}